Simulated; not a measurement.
{"material": "amorphous SiO₂/largely crystalline HfO₂ with an oxide layer of 50% Sc and 50% Sr", "family": "dipole layers between amorphous silica and largely crystalline hafnia", "design": {"dopant": "Sr", "codopant": "Sc", "share": 50}, "added_cations_1e14_per_cm2": {"Sc": 3.63, "Sr": 3.63}, "method": "Learned potentials made this structure. NEP89 quenched the two films, and PET-MAD relaxed them, and then, with every mass set to 25 u, melted the middle of the stack at 5000 K, held it at 3200 K for 4.5 ps, cooled it to 1400 K in 9 ps and then to 100 K, and relaxed it. r²SCAN at 500 eV (PAW, Γ point, dipole correction) then relaxed it for up to 12 steps, towards 0.12 eV/Å. Atoms tagged 0 stayed where the potentials put them, and those tagged 2 moved as one body. The undoped stacks' and crystalline oxides' values were calculated beforehand in the DFT code, with the same PAW files. A threshold shift is the vacuum step of a blank, which is the same stack with a layer of HfO₂, less this stack's.", "check_against_measurements": "This method missed its check: for six elements, differences between mean shifts were 0.32 V off, where 0.25 was allowed and predicting no change gives 0.44. That supports a large change's direction, and not its size. The other quantities are unchecked. Measured with Sc alone, in other stacks: −0.05 V for a whole film of its oxide, with fixed charge taken out (Adachi et al., ECS Transactions 11(4), 157, 2007). Measured with Sr alone, in other stacks: the most negative of five caps of unknown dose (Kirsch et al., Applied Physics Letters, 2008), whose shifts were 0.25 to 0.6 V in size (Sivasubramani et al., VLSI Symposium 2007).", "limits": "There is no silicon channel, gate metal or fixed charge, and the layer was put at the interface by hand. The potentials have no explicit long-range electrostatics. PET-MAD's energies favour large dipoles more than r²SCAN's do, so it probably exaggerates differences between layers. The slab's free faces can set its gap. The melt's height is fixed by an assumed volume for each oxide, which the added thickness mostly repeats.", "note": "This is one small glass. Its step scatters from glass to glass by 0.6 to 1.2 V, depending on the layer, so only the mean of many is a prediction. A state's shares are as the DFT code divides it among the atoms, and another division would give other shares.", "zero_of_the_shifts": "The blank only adds HfO₂ to HfO₂, which should shift nothing, yet its vacuum step lies 0.26 ± 0.05 V from that of the stack with no layer, for an unknown cause. So the zero of these shifts is unsure by about that much, and those from the blank were mostly more negative than the measured ones.", "threshold_shift_of_all_cells_V": {"mean": -0.715, "standard_error": 0.079, "cells": 128, "mean_from_the_stack_with_no_layer": -0.45}, "r2SCAN": {"vacuum_step_hafnia_less_silica_eV": -1.141, "slab_gap_eV": 4.378, "highest_filled_state_shares": {"Si": 0.0, "O": 0.95, "Hf": 0.05, "Sr": 0.0, "Sc": 0.0}, "lowest_empty_state_shares": {"Si": 0.01, "O": 0.43, "Hf": 0.47, "Sr": 0.01, "Sc": 0.07}, "threshold_shift_V": -0.881, "largest_force_left_eV_per_angstrom": 0.098, "dopants": {"Sc": {"effective_coordination_number": 4.65, "oxygen_bond_angstrom": 2.057, "share_of_its_oxygens_on_Si": 0.47, "share_of_its_oxygens_on_Hf": 0.53}, "Sr": {"effective_coordination_number": 5.77, "oxygen_bond_angstrom": 2.54, "share_of_its_oxygens_on_Si": 0.8, "share_of_its_oxygens_on_Hf": 0.35}}, "Si_O_Si_bridges": 40, "oxygens_on_one_Si": 16, "O_O_bonds": 0}, "structure_from_the_learned_potentials": {"cell_angstrom": [10.5, 10.5, 29.0], "elements": "Si O Si O Si O Si Si O O O Si O Si O O O Si O O O O Si O Si O O O O Si O O O O O O Si Si Si Si Si O O O O O Si O O O O O O O O O Si O O O Si Si O O O Si O Si O O Si Si O O Hf Hf O O Hf O Hf O O O O Hf Hf O Hf O Hf O O Hf O O O O O Hf O Hf O O O O Hf O O O O Hf O O Hf O O Hf Hf O O Hf O Hf Hf O Hf O O O Hf O O O Hf O O O O O O Hf Hf O O Sr O O Sr O O Sc Sc Sr Sc O O O Sr Sc O O", "tags": "010100001111110111111101100110010010111010000111100000100001010011010010121221122121122112221112211121211111221211112211122212121221221222121222111111111111111111", "positions_angstrom": [[3.743, 9.258, 7.366], [0.802, 2.068, 10.281], [0.996, 9.025, 6.524], [3.207, 2.169, 10.959], [5.669, 6.847, 7.532], [3.729, 0.395, 7.579], [1.188, 6.043, 6.205], [9.689, 3.949, 5.974], [9.241, 9.076, 12.459], [1.772, 7.984, 13.248], [8.174, 7.062, 13.845], [8.718, 1.297, 9.392], [1.128, 8.044, 10.525], [3.482, 2.896, 16.164], [6.398, 7.084, 8.957], [4.954, 5.17, 12.028], [3.754, 6.763, 14.378], [6.268, 4.309, 11.613], [0.142, 4.578, 10.059], [8.84, 0.035, 10.378], [4.486, 3.094, 18.592], [2.934, 2.485, 14.714], [3.985, 4.706, 6.326], [0.01, 3.304, 12.406], [5.172, 10.051, 11.771], [5.349, 4.508, 5.4], [6.988, 3.467, 7.234], [8.831, 2.658, 10.284], [4.632, 8.556, 11.586], [10.188, 5.199, 8.639], [9.614, 4.097, 7.601], [1.409, 0.972, 12.634], [8.946, 6.193, 8.924], [3.477, 3.138, 6.565], [2.349, 6.083, 11.661], [4.702, 2.614, 8.646], [2.072, 6.933, 14.578], [8.789, 7.546, 12.433], [4.671, 2.001, 10.201], [4.295, 1.884, 7.262], [10.279, 3.18, 10.808], [2.595, 9.152, 6.217], [4.532, 5.652, 7.577], [8.241, 4.316, 5.268], [0.747, 9.041, 8.135], [6.469, 7.699, 16.488], [1.208, 7.192, 11.891], [7.84, 7.267, 11.15], [10.174, 6.684, 12.174], [8.18, 1.117, 6.23], [0.695, 7.567, 5.858], [9.844, 1.242, 8.239], [0.072, 10.287, 6.036], [0.232, 5.026, 5.387], [2.058, 10.376, 10.205], [2.716, 5.594, 5.801], [6.854, 4.629, 6.083], [5.634, 1.477, 6.45], [7.288, 1.22, 8.641], [5.7, 2.825, 11.142], [9.772, 1.103, 6.588], [8.363, 10.309, 11.903], [5.046, 8.304, 7.029], [3.22, 8.6, 8.759], [7.045, 4.947, 10.333], [7.584, 6.374, 9.811], [6.85, 6.189, 6.592], [1.772, 9.006, 9.409], [0.929, 5.877, 7.816], [10.278, 2.436, 5.79], [1.87, 1.184, 11.099], [7.044, 1.832, 7.145], [4.587, 6.498, 18.008], [3.139, 3.082, 21.719], [5.386, 1.251, 18.22], [1.89, 6.574, 23.306], [5.993, 4.828, 23.729], [1.876, 8.054, 18.991], [2.899, 9.948, 19.352], [0.743, 4.824, 23.732], [1.89, 3.076, 23.305], [4.256, 1.111, 19.977], [8.388, 3.075, 21.72], [6.858, 10.414, 18.53], [8.588, 2.707, 14.994], [9.802, 8.324, 22.201], [7.14, 3.076, 23.306], [4.813, 1.856, 16.344], [2.742, 2.975, 19.55], [0.746, 8.324, 23.726], [4.552, 8.328, 22.201], [5.667, 10.078, 21.916], [4.563, 5.067, 20.159], [5.652, 4.67, 18.485], [8.642, 1.03, 12.893], [0.745, 1.326, 23.728], [8.387, 6.579, 21.719], [9.21, 1.33, 20.088], [2.328, 2.558, 17.344], [8.384, 7.286, 15.951], [3.186, 4.83, 23.678], [8.75, 6.635, 19.598], [0.416, 6.572, 21.916], [1.825, 10.148, 17.472], [4.354, 9.982, 17.937], [4.284, 8.353, 20.017], [8.529, 9.927, 19.549], [9.502, 7.144, 17.806], [0.418, 3.076, 21.915], [3.137, 10.075, 21.718], [0.482, 1.116, 15.55], [9.803, 4.824, 22.202], [2.057, 4.822, 19.363], [9.837, 10.17, 18.04], [0.603, 1.3, 17.524], [3.879, 4.47, 16.219], [8.437, 1.33, 23.677], [1.889, 10.074, 23.303], [0.527, 8.528, 17.299], [1.633, 1.282, 19.479], [9.663, 2.935, 17.848], [9.803, 1.327, 22.202], [5.995, 1.326, 23.731], [7.139, 6.577, 23.304], [8.192, 3.693, 16.586], [3.187, 8.326, 23.676], [3.098, 6.51, 19.588], [3.187, 1.328, 23.671], [7.302, 8.047, 19.425], [8.434, 4.827, 23.674], [4.552, 4.828, 22.202], [9.733, 4.814, 20.115], [8.438, 8.327, 23.678], [8.387, 10.078, 21.72], [8.617, 3.204, 19.607], [5.666, 3.077, 21.917], [3.138, 6.577, 21.719], [5.996, 8.329, 23.728], [6.429, 4.822, 16.55], [0.414, 10.075, 21.916], [7.017, 2.772, 18.277], [4.555, 1.326, 22.2], [7.141, 10.077, 23.307], [5.666, 6.578, 21.914], [4.583, 0.309, 13.058], [2.599, 3.936, 12.893], [9.735, 8.36, 20.157], [6.796, 10.0, 12.03], [2.695, 0.031, 14.618], [8.989, 5.363, 15.986], [7.173, 4.036, 12.885], [4.082, 6.884, 12.316], [4.935, 6.135, 15.999], [6.433, 1.88, 13.76], [10.234, 1.679, 13.835], [1.881, 7.762, 15.944], [1.308, 5.571, 14.309], [5.008, 0.427, 10.372], [9.345, 4.873, 13.708], [5.709, 8.468, 18.342], [7.422, 5.05, 19.276], [9.755, 8.62, 15.732]]}, "structure_after_r2SCAN": {"cell_angstrom": [10.5, 10.5, 29.0], "elements": "Si O Si O Si O Si Si O O O Si O Si O O O Si O O O O Si O Si O O O O Si O O O O O O Si Si Si Si Si O O O O O Si O O O O O O O O O Si O O O Si Si O O O Si O Si O O Si Si O O Hf Hf O O Hf O Hf O O O O Hf Hf O Hf O Hf O O Hf O O O O O Hf O Hf O O O O Hf O O O O Hf O O Hf O O Hf Hf O O Hf O Hf Hf O Hf O O O Hf O O O Hf O O O O O O Hf Hf O O Sr O O Sr O O Sc Sc Sr Sc O O O Sr Sc O O", "tags": "010100001111110111111101100110010010111010000111100000100001010011010010121221122121122112221112211121211111221211112211122212121221221222121222111111111111111111", "positions_angstrom": [[3.743, 9.258, 7.366], [0.916, 2.107, 10.206], [0.996, 9.025, 6.524], [3.309, 2.13, 10.951], [5.669, 6.847, 7.532], [3.729, 0.395, 7.579], [1.188, 6.043, 6.205], [9.689, 3.949, 5.974], [9.381, 9.084, 12.385], [1.969, 7.958, 13.126], [8.32, 7.098, 13.787], [8.722, 1.305, 9.385], [1.157, 8.035, 10.489], [3.922, 2.933, 15.994], [6.398, 7.084, 8.957], [4.97, 5.069, 11.913], [3.997, 6.753, 14.198], [6.317, 4.248, 11.562], [0.161, 4.592, 10.052], [8.901, 0.047, 10.356], [4.912, 3.191, 18.409], [3.453, 2.452, 14.538], [3.985, 4.706, 6.326], [0.102, 3.265, 12.356], [5.286, 9.992, 11.672], [5.349, 4.508, 5.4], [6.988, 3.467, 7.234], [8.895, 2.654, 10.279], [4.729, 8.513, 11.432], [10.188, 5.199, 8.639], [9.614, 4.097, 7.601], [1.486, 0.979, 12.575], [8.946, 6.193, 8.924], [3.477, 3.138, 6.565], [2.42, 6.034, 11.527], [4.702, 2.614, 8.646], [2.332, 6.933, 14.459], [8.913, 7.562, 12.364], [4.753, 1.957, 10.175], [4.295, 1.884, 7.262], [10.36, 3.167, 10.761], [2.595, 9.152, 6.217], [4.532, 5.652, 7.577], [8.241, 4.316, 5.268], [0.747, 9.041, 8.135], [6.844, 7.768, 16.346], [1.315, 7.156, 11.822], [7.906, 7.252, 11.135], [10.282, 6.675, 12.126], [8.18, 1.117, 6.23], [0.695, 7.567, 5.858], [9.844, 1.242, 8.239], [0.072, 10.287, 6.036], [0.232, 5.026, 5.387], [2.086, 10.379, 10.165], [2.716, 5.594, 5.801], [6.854, 4.629, 6.083], [5.634, 1.477, 6.45], [7.288, 1.22, 8.641], [5.831, 2.747, 11.085], [9.772, 1.103, 6.588], [8.441, 10.294, 11.879], [5.046, 8.304, 7.029], [3.22, 8.6, 8.759], [7.092, 4.93, 10.305], [7.595, 6.372, 9.802], [6.85, 6.189, 6.592], [1.781, 9.011, 9.394], [0.929, 5.877, 7.816], [10.278, 2.436, 5.79], [1.946, 1.194, 11.047], [7.044, 1.832, 7.145], [4.966, 6.561, 17.805], [3.599, 3.166, 21.532], [5.826, 1.338, 18.071], [2.351, 6.658, 23.118], [6.454, 4.913, 23.542], [2.316, 8.141, 18.817], [3.32, 10.02, 19.154], [1.204, 4.909, 23.545], [2.351, 3.161, 23.118], [4.7, 1.212, 19.812], [8.849, 3.16, 21.533], [7.284, 10.491, 18.373], [8.841, 2.757, 14.886], [10.262, 8.409, 22.014], [7.601, 3.161, 23.119], [5.312, 1.972, 16.198], [3.192, 3.029, 19.384], [1.206, 8.409, 23.539], [5.013, 8.413, 22.014], [6.128, 10.162, 21.729], [5.051, 5.19, 19.979], [6.068, 4.766, 18.296], [8.669, 1.0, 12.895], [1.206, 1.411, 23.541], [8.848, 6.664, 21.532], [9.678, 1.41, 19.901], [2.777, 2.581, 17.167], [8.758, 7.346, 15.827], [3.647, 4.914, 23.491], [9.188, 6.713, 19.42], [0.877, 6.657, 21.729], [2.218, 10.222, 17.268], [4.772, 10.085, 17.755], [4.728, 8.431, 19.827], [8.96, 10.008, 19.382], [9.936, 7.194, 17.63], [0.879, 3.161, 21.728], [3.597, 10.16, 21.531], [0.794, 1.242, 15.424], [10.264, 4.909, 22.015], [2.528, 4.884, 19.211], [10.238, 10.254, 17.855], [1.002, 1.388, 17.382], [4.25, 4.522, 16.025], [8.898, 1.414, 23.49], [2.35, 10.159, 23.116], [0.905, 8.604, 17.143], [2.074, 1.337, 19.318], [10.081, 3.008, 17.677], [10.264, 1.412, 22.015], [6.455, 1.411, 23.544], [7.599, 6.662, 23.117], [8.554, 3.778, 16.471], [3.648, 8.411, 23.489], [3.537, 6.592, 19.402], [3.647, 1.413, 23.484], [7.745, 8.127, 19.241], [8.895, 4.912, 23.487], [5.013, 4.912, 22.015], [10.168, 4.898, 19.939], [8.898, 8.412, 23.491], [8.847, 10.163, 21.533], [9.065, 3.284, 19.43], [6.127, 3.162, 21.73], [3.598, 6.662, 21.532], [6.456, 8.414, 23.541], [6.789, 4.891, 16.35], [0.875, 10.16, 21.729], [7.428, 2.844, 18.163], [5.015, 1.411, 22.013], [7.601, 10.161, 23.12], [6.127, 6.663, 21.727], [4.716, 0.24, 12.965], [2.708, 3.924, 12.849], [10.187, 8.448, 19.959], [6.899, 9.885, 11.939], [2.845, 0.014, 14.486], [9.347, 5.42, 15.822], [7.197, 4.025, 12.862], [4.176, 6.835, 12.127], [5.289, 6.19, 15.793], [6.444, 1.881, 13.805], [10.323, 1.663, 13.77], [2.236, 7.82, 15.799], [1.521, 5.591, 14.241], [5.095, 0.383, 10.287], [9.372, 4.858, 13.536], [6.135, 8.556, 18.165], [7.922, 5.141, 18.931], [10.125, 8.684, 15.563]]}, "run_times": ["melt and quench of 2 cells with the learned potential PET-MAD, 64 runs (162 atoms): 1,805 to 4,701 s each on 4 vCPUs (AMD EPYC, Intel Xeon).", "r²SCAN relaxation, 128 runs (162 atoms): 118 to 1,779 s each on 16 vCPUs (AMD EPYC, Intel Xeon).", "HSE06 single point, 4 runs (162 atoms): 430 to 992 s each on 16 vCPUs (AMD EPYC, Intel Xeon)."]}